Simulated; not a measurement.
{"formula": "C5H6OS", "space_group": "P2_1/c", "property": "electric field gradients and quadrupole couplings", "method": {"name": "r²SCAN+rVV10", "program": "dft", "known_error": "In our tests on 74 crystals, 83 quadrupole couplings of various elements lay typically 10% from the measured ones, and within 25% four times in five, though small ones can be far off."}, "notes": ["The gradients are for atoms at rest. Vzz is the tensor's principal value of largest size. A coupling is the size of eQVzz/h, for the isotope's tabulated quadrupole moment Q (Stone, IAEA, INDC(NDS)-0833, 2021). A site's number counts its element's sites in the structure's order.", "Our tests had no ²H. Where water or a CH₃, NH₃ or NH₄ group turns, a measured coupling is an average, and can be far smaller.", "The remaining notes are on the crystal's structure and ground state.", "In a crystal of molecules, the gap in r²SCAN+rVV10 was typically 35 to 45% narrower than by G₀W₀ in our tests."], "caution": "Some of these results are doubtful; see the notes after them.", "structure": {"cell": {"a": 10.909, "b": 7.435, "c": 6.706, "beta": 105.86}, "sites": [["C", "4e", 0.086, -0.0029, 0.3036], ["C", "4e", 0.1363, 0.1185, 0.1951], ["C", "4e", 0.1763, 0.572, 0.9827], ["C", "4e", 0.295, 0.0007, 0.5053], ["C", "4e", 0.3974, 0.6468, 0.3118], ["H", "4e", -0.0133, 0.5419, 0.7586], ["H", "4e", 0.0901, 0.1921, 0.056], ["H", "4e", 0.1546, 0.6704, 0.087], ["H", "4e", 0.331, 0.5924, 0.3927], ["H", "4e", 0.3656, 0.7201, 0.75], ["H", "4e", 0.4929, 0.6559, 0.4161], ["O", "4e", 0.4061, 0.5282, 0.1483], ["S", "4e", 0.2964, 0.152, 0.3094]], "relaxed_in": "r²SCAN+rVV10", "starting_structure": "a measured one from the Crystallography Open Database"}, "values": {"sites": {"C1": {"Vzz_1e21_V_per_m2": 2.16, "asymmetry": 0.18}, "C2": {"Vzz_1e21_V_per_m2": -2.08, "asymmetry": 0.82}, "C3": {"Vzz_1e21_V_per_m2": 0.88, "asymmetry": 0.56}, "C4": {"Vzz_1e21_V_per_m2": 1.91, "asymmetry": 0.78}, "C5": {"Vzz_1e21_V_per_m2": 4.8, "asymmetry": 0.08}, "H1": {"Vzz_1e21_V_per_m2": 2.92, "asymmetry": 0.06, "isotope": "2H", "quadrupole_coupling_size_MHz": 0.202, "highest_NQR_line_MHz": 0.154}, "H2": {"Vzz_1e21_V_per_m2": 2.96, "asymmetry": 0.09, "isotope": "2H", "quadrupole_coupling_size_MHz": 0.204, "highest_NQR_line_MHz": 0.158}, "H3": {"Vzz_1e21_V_per_m2": 2.93, "asymmetry": 0.09, "isotope": "2H", "quadrupole_coupling_size_MHz": 0.202, "highest_NQR_line_MHz": 0.156}, "H4": {"Vzz_1e21_V_per_m2": 2.66, "asymmetry": 0.09, "isotope": "2H", "quadrupole_coupling_size_MHz": 0.184, "highest_NQR_line_MHz": 0.142}, "H5": {"Vzz_1e21_V_per_m2": 2.69, "asymmetry": 0.1, "isotope": "2H", "quadrupole_coupling_size_MHz": 0.186, "highest_NQR_line_MHz": 0.144}, "H6": {"Vzz_1e21_V_per_m2": 2.79, "asymmetry": 0.09, "isotope": "2H", "quadrupole_coupling_size_MHz": 0.193, "highest_NQR_line_MHz": 0.149}, "O": {"Vzz_1e21_V_per_m2": 17.4, "asymmetry": 0.76, "Vzz_axis": "at 32° to its shortest bond (to C)", "isotope": "17O", "quadrupole_coupling_size_MHz": 10.8, "highest_NQR_line_MHz": 2.97}, "S": {"Vzz_1e21_V_per_m2": 16.9, "asymmetry": 0.66, "isotope": "33S", "quadrupole_coupling_size_MHz": 28.4, "highest_NQR_line_MHz": 15.2}}}, "ground_state": {"method": "r²SCAN+rVV10", "program": "dft", "energy_above_hull_meV_per_atom": 238, "magnetic_order": "none"}, "notes_on_the_results": {"notes": ["By Löwdin's projections, O's p orbital along the axis of Vzz holds 1.25 electrons, and the two across it 1.72 each on average. These counts move charge from anions to cations, so they compare only between sites with like neighbours, and to about 0.03 electron. In our tests such counts followed large changes of a gradient, but not always those of about 10%.", "Where the asymmetry is near 1, Vzz's sign and axis say little.", "The remaining notes are on the crystal's structure and ground state.", "Its volume ends 5% smaller than in the measured structure from which it began. The calculation leaves out thermal and zero-point expansion."]}, "run_times": {"this_property": ["r²SCAN+rVV10 single point with electric field gradients (52 atoms, 72 k-points): 10 s on 16 vCPUs (AMD EPYC).", "r²SCAN+rVV10 single point (52 atoms, 72 k-points): 20 s on 16 vCPUs (Intel Xeon).", "Together these used 8.0 vCPU-minutes."]}}